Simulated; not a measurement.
{"formula": "ScAg", "space_group": "Pm-3m", "property": "relaxed structure and ground state", "method": {"name": "r²SCAN", "program": "dft", "in_general": "The crystal is relaxed with density functional theory in a plane-wave PAW code, using r²SCAN, a meta-GGA functional, with spin. DFT starts from a learned potential's guess (PET-MAD or PET-OMat) where that lies near the starting structure, and from the starting structure too where the guess goes far. A few collinear magnetic orders are tried wherever a moment survives, and the relaxation keeps the starting symmetry unless such an order lowers it. All this is at 0 K, for perfectly ordered crystals, without zero-point energy, spin–orbit coupling, a Hubbard U or long-range dispersion forces."}, "structure": {"cell": {"a": 3.415}, "sites": [["Sc", "1a", 0, 0, 0], ["Ag", "1b", 0.5, 0.5, 0.5]], "relaxed_in": "r²SCAN", "starting_structure": "a measured one from the Crystallography Open Database", "before_relaxation": {"space_group": "Pm-3m", "cell": {"a": 3.412}, "sites": [["Sc", "1a", 0, 0, 0], ["Ag", "1b", 0.5, 0.5, 0.5]]}}, "values": {"volume_Å3_per_atom": 19.92, "density_g_per_cm3": 6.37, "formation_energy_eV_per_atom": -0.266, "cohesive_energy_eV_per_atom": 3.71, "band_gap_eV": 0.0, "magnetic_order": "none"}, "measured": ["Measured at an unlisted temperature: a = 3.412 Å (Transactions of the Metallurgical Society of AIME 224, 1082, 1962; COD 1509537). The relaxed volume is 0.3% larger."], "notes_on_the_results": {"notes": ["Relaxed ScAg: space group Pm-3m, 2 atoms in the primitive cell, 19.92 Å³ per atom, 6.37 g/cm³", "Neighbours: Sc has 8 Ag at 2.96 Å and 6 Sc at 3.42 Å. Ag has 8 Sc at 2.96 Å and 6 Ag at 3.42 Å.", "Formation energy: −0.266 eV per atom, from hcp Sc (space group P6_3/mmc, ferromagnetic in r²SCAN, unlike the real metal; the moments lower it by about 40 meV per atom) and fcc Ag (space group Fm-3m).", "Magnetism: no moments. No lower state came from starting with parallel or opposed spins.", "Band gap (r²SCAN): none, so it is a metal. The density of states at the Fermi level, averaged over about 0.1 eV, is 0.68 per eV per atom."]}, "run_times": {"this_calculation": ["r²SCAN single point, 10 runs: from 3 s (2 atoms, 1,372 k-points, spin-polarised, light settings) to 7 s (4 atoms, 864 k-points, spin-polarised, light settings) on 4 vCPUs, summing to 48 s.", "r²SCAN relaxation, 2 runs (2 atoms): 6 s (5,324 k-points, 3 steps) and 8 s (2,916 k-points, 5 steps) on 4 vCPUs.", "r²SCAN single point with band energies (2 atoms, 1,024 k-points, bands at 190 k-points): 6 s on 4 vCPUs (Intel Xeon).", "Together these used 4.5 vCPU-minutes."]}}